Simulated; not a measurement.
{"formula": "Ag3RuF8", "space_group": "C222", "property": "electric field gradients and quadrupole couplings", "method": {"name": "r²SCAN", "program": "dft", "known_error": "In our tests on 74 crystals, none a known magnet or with a U, 83 quadrupole couplings lay typically 10% from the measured ones, but small ones can be far off, and in four salts with nearly degenerate d orbitals Fe's Mössbauer splittings were mostly 1.6 to 3 times too large."}, "notes": ["The gradients are for atoms at rest. Vzz is the tensor's principal value of largest size. A coupling is the size of eQVzz/h, for the isotope's tabulated quadrupole moment Q (Stone, IAEA, INDC(NDS)-0833, 2021). A site's number counts its element's sites in the structure's order.", "The gradients are those of the magnetic state, whose order, uneven filling of the orbitals or slight distortion can give a site a gradient or an asymmetry that the structure's symmetry forbids. Where it makes a site's atoms differ, the largest is given. An NQR line leaves out the hyperfine field of that order, which would split it.", "The remaining notes are on the crystal's structure and ground state.", "Without a U, r²SCAN can turn an insulating oxide or halide with moments into a metal.", "r²SCAN can give a metal moments that are too large, or that the real one lacks, and can choose the wrong order."], "caution": "The crystal's structure or ground state is in some doubt; see the notes after the results.", "values": {"sites": {"Ag1": {"Vzz_1e21_V_per_m2": -5.52, "asymmetry": 0.41}, "Ag2": {"Vzz_1e21_V_per_m2": 6.69, "asymmetry": 0.2}, "Ru": {"Vzz_1e21_V_per_m2": 9.57, "asymmetry": 0.25, "Vzz_axis": "along b (towards a neighbouring F)", "isotope": "101Ru", "quadrupole_coupling_size_MHz": 106, "highest_NQR_line_MHz": 31.5}, "F1": {"Vzz_1e21_V_per_m2": -9.75, "asymmetry": 0.08}, "F2": {"Vzz_1e21_V_per_m2": 11.6, "asymmetry": 0.59}, "F3": {"Vzz_1e21_V_per_m2": 12.2, "asymmetry": 0.07}}}, "structure": {"cell": {"a": 5.62, "b": 10.863, "c": 7.105}, "sites": [["Ag", "2a", 0, 0, 0], ["Ag", "4k", 0.25, 0.25, 0.7648], ["Ru", "2d", 0, 0, 0.5], ["F", "4g", 0, 0.1938, 0], ["F", "4h", 0, 0.1752, 0.5], ["F", "8l", 0.2317, 0.0069, 0.6939]], "relaxed_in": "r²SCAN", "starting_structure": "a calculated one from the Alexandria database"}, "ground_state": {"method": "r²SCAN", "program": "dft", "energy_above_hull_meV_per_atom": 80, "magnetic_order": "antiferromagnetic"}, "notes_on_the_results": {"notes": ["By Löwdin's projections, Ru's d orbitals hold 5.74 electrons, and dxy + dx²−y² − (dxz + dyz)/2 − dz² is +0.21, with z along the axis of Vzz. These counts move charge from anions to cations, so they compare only between sites with like neighbours, and to about 0.03 electron. A positive imbalance makes Vzz more positive, but uneven p orbitals, which aren't counted, often outweigh it.", "At Ag1, Ag2, F1, F2 and F3, a coarser mesh of k-points may change the gradient by up to a quarter, or by 0.04 × 10²¹ V/m² where it is small.", "The remaining notes are on the crystal's structure and ground state.", "The ground state leaves out spin–orbit coupling, which is strong on Ru, and can change or remove the moments, and with them the order and any gap."]}, "run_times": {"this_property": ["r²SCAN single point with electric field gradients, 2 runs (24 atoms, spin-polarised): 2.5 min (210 k-points) and 4.7 min (448 k-points) on 16 vCPUs (AMD EPYC).", "r²SCAN single point (24 atoms, 240 k-points, spin-polarised): 6.6 min on 16 vCPUs (AMD EPYC).", "Together these used 3.7 vCPU-hours."]}}